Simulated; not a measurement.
{"formula": "Ba3ZnON2", "space_group": "P4/mmm", "property": "surface energy and band edges", "of": {"face": "(1 1 0)", "termination": "Ba3ZnON2, with Ba3ZnON2 at 2.91 Å beneath it as cut"}, "method": {"name": "r²SCAN on a slab, with HSE06 for the band edges that are marked so", "program": "dft", "known_error": "In our tests on ten faces, ionisation energies were on average 0.4 eV off in HSE06 and 0.8 in r²SCAN, and up to 1.1 and 1.7 too low (MgO), and seven faces' affinities 0.3 and 0.4 eV off on average, and up to 0.9 and 1.2; the surface energy is untested."}, "notes": ["The band edges are the crystal's own, and leave out the face's states in the gap.", "The cut breaks 7.5 Ba–N (2.91 Å) and 3.8 Ba–O (2.90 Å) bonds per nm², for the two new faces together.", "The slab is bare and stoichiometric. A learned potential (PET-OMat) chose its cut and starting positions, from which r²SCAN relaxed it, with its middle held. A reconstruction may have been missed."], "values": {"surface_energy_J_per_m2": 0.39, "ionisation_energy_eV": 2.68, "electron_affinity_eV": 2.0, "ionisation_energy_hse06_eV": 3.06, "electron_affinity_hse06_eV": 1.76, "gap_at_face_eV": 0.43, "filled_surface_states_above_valence_top_eV": 0.24, "tensile_surface_stress_averaged_over_directions_N_per_m": 0.9, "outer_atoms_move_out_from_slab_middle_A": {"Ba": -0.05, "O": -0.32, "Zn": 0.01, "N": -0.11}}, "structure": {"cell": {"a": 4.107, "c": 9.167}, "sites": [["Ba", "1a", 0, 0, 0], ["Ba", "2h", 0.5, 0.5, 0.2818], ["Zn", "1b", 0, 0, 0.5], ["O", "1c", 0.5, 0.5, 0], ["N", "2g", 0, 0, 0.3011]], "relaxed_in": "r²SCAN", "starting_structure": "a calculated one from the Materials Project", "slab": {"atoms": 42, "thickness_A": 17.4, "surface_cell": {"a": 5.81, "b": 9.17, "gamma": 90.0}}}, "ground_state": {"method": "r²SCAN", "program": "dft", "energy_above_hull_meV_per_atom": 9, "magnetic_order": "none"}, "notes_on_the_results": {"notes": ["The remaining notes are on the crystal's structure and ground state.", "At its size, the gap in r²SCAN is typically 20 to 40% too narrow, by our tests, and can be under half the real one."]}, "run_times": {"this_property": ["The learned potential PET-OMat, first guess at the structure, which DFT may not use (7 atoms): 7 s on 4 vCPUs (Intel Xeon).", "The learned potential PET-OMat, screening and relaxations of candidate slabs, 3 runs (at most 128 atoms): from 29 s (1 face) to 3.2 min (14 faces) on 16 vCPUs (Intel Xeon), summing to 4.3 min.", "r²SCAN relaxation in a fixed cell, 5 runs (cell with vacuum): from 15 s (28 atoms, 12 k-points, 4 steps) to 52 s (84 atoms, 9 k-points, 5 steps) on 16 vCPUs (AMD EPYC), summing to 2.4 min.", "r²SCAN relaxation in a fixed cell (14 atoms, 36 k-points, cell with vacuum, 5 steps): 26 s on 4 vCPUs (AMD EPYC).", "r²SCAN single point, 10 runs: from 7 s (7 atoms, 196 k-points) to 1.7 min (56 atoms, 4 k-points, cell with vacuum) on 4 vCPUs, summing to 5.5 min.", "r²SCAN single point, 3 runs (cell with vacuum): from 23 s (42 atoms, 20 k-points) to 68 s (84 atoms, 16 k-points) on 16 vCPUs (AMD EPYC), summing to 2.1 min.", "r²SCAN single point with band energies, 3 runs (cell with vacuum): from 17 s (21 atoms, 49 k-points, bands at 23 k-points) to 2.5 min (84 atoms, 16 k-points, bands at 15 k-points) on 16 vCPUs (AMD EPYC), summing to 3.5 min.", "r²SCAN single point with band energies, 2 runs (7 atoms, bands at 1 k-point): 6 s (147 k-points) and 7 s (128 k-points) on 4 vCPUs (AMD EPYC).", "HSE06 single point with band energies (7 atoms, 147 k-points, bands at 2 k-points): 17 s on 16 vCPUs (AMD EPYC).", "HSE06 single point, 3 runs (cell with vacuum): from 71 s (14 atoms, 16 k-points) to 89 min (56 atoms, 4 k-points) on 16 vCPUs (AMD EPYC), summing to 96 min.", "Together these used 29 vCPU-hours.", "These runs were for 3 cuts of its faces together."]}}